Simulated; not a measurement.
{"formula": "BaSr3O4", "space_group": "Cmmm", "property": "point defect", "of": {"defect": "Cl on O's site", "site": ["O", "4i", 0, 0.255, 0]}, "method": {"name": "HSE06 supercell at one k-point, with the atoms held where r²SCAN left them after a search in PBEsol, and corrected for its size", "program": "VASP 6.6.1, with our DFT code for the band gap and the permittivities, and pydefect 0.10.1 for the correction"}, "notes": ["Charges from +1 to −1 were calculated, in a supercell of 48 atoms whose images lie 9.8 Å apart. There, at one mean-value k-point, away from Γ, VASP relaxed eleven defect structures with PBEsol, and then, with r²SCAN, the best at each charge that the defect held. A relaxation stops, often at its first step in the second functional, once it is predicted to gain under 4 meV more in the first or 8 meV in the second, and that gain is counted. One that runs out of steps may have up to 50 meV left. The size correction (after Kumagai and Oba) uses a static permittivity of 23 to 25 by axis. Of two sites it is on the one that is lowest at a charge of +1, by 0.11 eV in PBEsol. Its other charges were started only there, and on another site its levels may differ.", "Only the nearest neighbours are listed, so longer bonds may be left out.", "The remaining notes are on the crystal's structure and ground state.", "The gap in r²SCAN is typically 20 to 30% too narrow, by our tests."], "caution": "Some of these results are doubtful; see the notes after them.", "values": {"host_band_gap_eV": 4.17, "stable_charges": [1, 0], "transition_levels": [{"charges": "+1/0", "above_valence_band_eV": 4.16, "below_conduction_band_eV": 0.01, "kind": "shallow donor"}]}, "structure": {"cell": {"a": 7.45, "b": 10.521, "c": 3.715}, "sites": [["Ba", "2a", 0, 0, 0], ["Sr", "2b", 0.5, 0, 0], ["Sr", "4f", 0.25, 0.25, 0.5], ["O", "4h", 0.261, 0, 0.5], ["O", "4i", 0, 0.255, 0]], "relaxed_in": "r²SCAN", "starting_structure": "a calculated one from the Alexandria database"}, "ground_state": {"method": "r²SCAN", "program": "our DFT code", "energy_above_hull_meV_per_atom": 26, "magnetic_order": "none"}, "notes_on_the_results": {"notes": ["VASP then ran HSE06 on two of the defect's structures and on the perfect cell, with the atoms held. Those are the states that were stable in r²SCAN or might become so, and the hybrid hasn't tested any other charge. The valence-band top is the perfect cell's highest level, moved by r²SCAN's step from its k-point to the true top, and the gap of 4.2 eV is HSE06's by our DFT code.", "As the Fermi level rises through the gap, the defect's charge goes from +1 to 0. (+1/0) is shallow: no deeper state of its electron was found, and a hydrogen-like model with a calculated band mass of 0.52 free-electron masses binds it by roughly 0.012 eV. No negative state was found to be stable in the gap.", "Counting from the valence-band top, the study from r²SCAN's energies, in the same gap, has (+1/0) shallow, about 0.012 eV from the conduction-band bottom by a hydrogen-like model.", "At a charge of +1, it has 5 Sr at 2.75 to 2.87 Å and 1 Ba at 2.92 Å, where O had 5 Sr at 2.58 to 2.63 Å and 1 Ba at 2.68 Å.", "In HSE06 some of the charge is in a band at a charge of 0, so that state is left out.", "At a charge of −1 the extra electrons spread widely from each of the search's usual starting structures that settled in PBEsol, whose conduction band lies too low. So four distorted starting structures were relaxed again at a k-point where that band lies 0.64 eV higher. None gave a settled structure with those electrons localised in the gap. A DX centre isn't ruled out.", "These further numbers aren't settled. A state at a charge of 0 isn't counted, since some of the charge is in a band. If it is counted, then by HSE06's own states, at +1 and 0, (+1/0) lies 0.09 eV inside the conduction band. The energy of so spread an electron depends on the cell. At its one k-point, the perfect crystal's lowest empty level lies 0.37 eV above the conduction-band bottom, and the electron gains up to 0.15 eV by exchange with itself.", "A shallow level's depth isn't the hybrid's own, since the model takes its mass and permittivity from the study in r²SCAN. HSE06 often makes so wide a gap too narrow, by a few tenths of an eV or, in the widest, by over 2 eV, so levels may lie further from one edge or both than is given, and one just inside the true gap may be missed.", "The remaining notes are on the crystal's structure and ground state.", "Learned potentials relaxed some other structures of this formula and put them higher, and DFT didn't calculate them, so one may still be lower."], "on_the_method": {"known_error": "Twenty donors' levels were 0.13 eV from measured ones on average, but the eight deeper than 0.1 eV were 0.3 off and the worst 1.2."}}, "run_times": {"this_property": ["Our DFT code, r²SCAN single point (8 atoms, 54 k-points): 6 s on 4 vCPUs (AMD EPYC).", "Our DFT code, HSE06 single point with band energies (8 atoms, 45 k-points, bands at 3 k-points): 23 s on 16 vCPUs (AMD EPYC).", "Our DFT code, r²SCAN single point with band energies (8 atoms, 128 k-points, bands at 4 k-points): 5 s on 4 vCPUs (AMD EPYC).", "Our DFT code, r²SCAN DFPT Γ-point phonons, permittivity and Born charges with their ground state (8 atoms, 54 k-points, further k-points of its own for the field's response): 15 s on 16 vCPUs (AMD EPYC).", "pydefect, finite-size charge corrections, 11 runs: 2 to 3 s each on 4 vCPUs (AMD EPYC), summing to 23 s.", "Its runs, timed or not, include those on the perfect crystal, and the semilocal search for the defect's structures."]}}